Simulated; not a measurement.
{"fragment": "Al(CH3)3I", "formula": "AlC3H9I", "face": "Al₃Ti(110)", "about": "Part of a network of reactions for the thermal atomic layer deposition of Al3Ti on itself. The slab was cut from the crystal at rev-vdW-DF2's lattice (a = 3.833, c = 8.610 Å), and is 8.1 Å thick, with its lowest 57% of atoms held and Al outermost. In rev-vdW-DF2 it had the lowest surface energy of 23 endings of 9 low-index faces that aren't polar, each in its smallest cell, at chemical potentials midway between those of the film's equilibria with its two neighbouring solids. In rev-vdW-DF2's tests of this slab with Cl, CO and an adatom, a finer k-mesh than the energies' moved an energy of adsorption by up to 0.03 eV (1.9%), a wider cell (where the site was the same) by 0.007 eV (0.5%), and more held layers by 0.07 eV (4.5%), where the percentages are of those energies' mean size.", "method": "Plane-wave PAW DFT. rev-vdW-DF2 made the structures and vibrations, from starts that learned potentials proposed, and r²SCAN+rVV10, optB88-vdW and RPBE are single points on those structures. optB88-vdW is close kin to rev-vdW-DF2, so their agreement shows little, and RPBE has no dispersion, so it binds large fragments too weakly. A star marks what is adsorbed. Each fragment is alone in its cell on a clean face, where a film that grows is crowded and rough. Energies are electronic, with no zero-point energy unless they say so. The slab is Al66Ti18, with its lowest 48 atoms held, in a cell of 1.40 nm² by 27.5 Å, with a dipole correction. Its k-mesh is 2×2 shifted for structures and 3×3 shifted for energies, which are extrapolated from a Gaussian smearing of 0.2 eV. Each energy had a search for lower electronic states. rev-vdW-DF2's also tested for a magnet, and the other methods have spin only where it found one. Free molecules and solids were relaxed in rev-vdW-DF2 too, in cells and meshes of their own, and each method has one cutoff for them and the slab. Atoms count as bonded within 1.22 times the sum of their covalent radii plus 0.1 Å, and hollows of different stacking aren't told apart. Wavenumbers are with the slab held still, so by the reduced mass the stretch of a bond to one of its atoms is too low, by up to about half where that atom is much the lighter.", "search": "The learned potential PET-MAD relaxed 112 starts, which were made by docking it at random sites. It then tried 96 changes to the lowest. Another learned potential relaxed 144 more starts. DFT relaxed 5 of the proposed structures.", "known_errors": ["Against 9 binding energies of H, O and small molecules on Ru, Rh and Ir, derived from measurements, the mean absolute error was 0.33 eV (29% of the mean size) in rev-vdW-DF2, 0.49 (43%) in r²SCAN+rVV10, 0.33 (29%) in optB88-vdW and 0.29 (25%) in RPBE. In rev-vdW-DF2, all of them were too strong. RPBE's error is mostly that of NH₃ and two alkanes, which it binds too weakly or not at all. In rev-vdW-DF2, 7 differences between them of over 0.2 eV (0.61 on average) were 25% off, and 100% had the right sign. So rev-vdW-DF2 missed our pass mark (0.2 eV and 25%, with differences under 50% off and 85% right in sign). Trends between faces are barely tested. No measured case had a halogen, a precursor or a large ligand, or was on Mo or a compound.", "In all 26 whole reactions that were checked against tabulated enthalpies (of metal halides, carbonyls and RuO₄), all four methods put the way from the gaseous precursor to the film too far uphill, by a mean 1.6 to 1.9 eV a molecule (47% to 57% of the mean size). Their spread doesn't show this error, and how it's shared among the steps is unknown.", "A random 75 early fragments were searched again, about three times as hard and from another seed. In rev-vdW-DF2 that found a state over 0.1 eV lower (3% of a mean formation energy) in 6 of them, by at most 0.8 eV. The larger ones among them had had about 50 to 65 starts on PET-MAD, where later ones have 112."], "first_starts_that_became_something_else_on_PET-MAD": {"Al(CH3)3* + I*": 26, "Al(CH3)2* + CH3* + I*": 14, "Al(CH3)* + 2 CH3* + I*": 4, "Al(CH3)2I* + CH3*": 4}, "formation_energy_eV": {"reaction": "Al(solid) + 3 CH4(g) + HI(g) → Al(CH3)3I* + 2 H2(g)", "rev-vdW-DF2": -0.14, "r²SCAN+rVV10": -0.07, "optB88-vdW": -0.48, "RPBE": 0.92, "range": "1.40 eV, 348% of their mean size (0.41 eV without RPBE)", "signs": "differ, but only by RPBE's"}, "in_rev-vdW-DF2": {"bonded": "I to 1 Al", "bonds_to_the_slab_Å": {"I14–Al(s)": [2.74]}, "own_bonds_Å": {"Al1–C2": 1.98, "Al1–C6": 2.04, "Al1–C10": 1.97, "Al1–I14": 2.87}, "bader_charge_e": -0.78, "bader_charges_e": {"Al1": 2.24, "C2": -0.71, "C6": -0.71, "C10": -0.71, "I14": -0.72}, "work_function_eV": {"clean": 4.3, "with_it": 4.71}, "largest_move_of_a_slab_atom_Å": 0.15, "poses_and_their_eV_above_it_on_the_structures_mesh": [["I to 1 Al", 0.0], ["I to 2 Al", 0.02], ["C to 1 Al; I to 1 Al", 0.03]], "structure_Å": "Al1 0.00 0.00 3.90; C2 -1.91 -0.22 3.43; H3 -2.05 -0.35 2.34; H4 -2.36 -1.09 3.93; H5 -2.49 0.67 3.73; C6 0.93 1.28 2.62; H7 0.92 0.61 1.74; H8 1.96 1.57 2.89; H9 0.29 2.17 2.50; C10 0.65 -0.05 5.75; H11 1.75 -0.09 5.81; H12 0.34 0.86 6.29; H13 0.25 -0.91 6.31; I14 1.14 -2.43 2.88; Al(s) 0.95 -2.31 0.15"}, "run_times": ["a search for a fragment's poses with the learned potential PET-MAD (98 atoms): 614 s on 16 vCPUs (AMD EPYC).", "relaxations with a learned potential, and not DFT (98 atoms): 27 s on one shared H100.", "rev-vdW-DF2 relaxation of a slab, 6 runs (84 to 98 atoms): 22 to 472 s each on 16 vCPUs (AMD EPYC, Intel Xeon).", "rev-vdW-DF2 single point on a slab, with a search for lower electronic states, 4 runs (84 to 98 atoms): 15 to 223 s each on 16 vCPUs (AMD EPYC).", "r²SCAN+rVV10 single point on a slab, with a search for lower electronic states, 2 runs (84 to 98 atoms): 85 to 135 s each on 16 vCPUs (AMD EPYC).", "optB88-vdW single point on a slab, with a search for lower electronic states, 2 runs (84 to 98 atoms): 29 to 115 s each on 16 vCPUs (AMD EPYC, Intel Xeon).", "RPBE single point on a slab, with a search for lower electronic states, 2 runs (84 to 98 atoms): 21 to 104 s each on 16 vCPUs (AMD EPYC, Intel Xeon).", "rev-vdW-DF2 force constants of an adsorbate by finite differences in the DFT code, 3 runs (98 atoms): 335 to 775 s each on 16 vCPUs (AMD EPYC, Intel Xeon)."]}